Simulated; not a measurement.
{"formula": "KAg2NpCl8", "space_group": "P-1", "property": "magnetic ground state among collinear orders", "method": {"name": "r²SCAN+U (U = 1 eV on Np)", "program": "dft", "known_error": "Our tests don't give its error for the magnetic order of a compound of Np or Pu, and it can choose the wrong order, or give one to a crystal that really has none."}, "notes": ["The moments are spins alone, and a site's is that within a sphere whose radius is about 0.4 of its atom's shortest bond.", "A label such as Cl2 counts that element's sites, in the structure's order.", "The values with spin–orbit coupling rest on a further run, with no atom moved and the spins started along c. All the others leave it out. A small change in an actinide's spin doesn't show that the coupling matters little.", "The moments on neptunium are the spins alone, without the orbital moment, which opposes the spin and is usually as large or larger. The real moments on neptunium, and their order, may be quite different, or they may vanish."], "caution": "Some of these results are doubtful; see the notes after them.", "values": {"magnetic_order": "antiferromagnetic", "kind_of_order_is_decided_in_this_method": true, "net_moment_μB_per_formula_unit": 0.0, "site_moments_μB": {"Ag": [0.13, -0.13], "Np": [2.87, -2.87], "Cl2": [0.04, -0.04], "Cl3": [0.05, -0.05], "Cl4": [0.1, -0.1]}, "with_spin_orbit": {"sizes_of_spin_moments_μB": {"Ag": 0.15, "Np": 2.73}}, "without_it_on_the_same_k_points": {"sizes_of_spin_moments_μB": {"Ag": 0.15, "Np": 2.87}}, "list_of_orders": [{"order": "spins opposed in half of the Np–Np pairs at 6.48 Å, all at 6.77 Å and all at 8.33 Å", "energy_meV_per_magnetic_atom": -8.2}, {"order": "the ground state's order (spins opposed in none of the Np–Np pairs at 6.48 Å, all at 6.77 Å and none at 8.33 Å)", "energy_meV_per_magnetic_atom": -5.6}, {"order": "parallel spins", "energy_meV_per_magnetic_atom": 0}, {"order": "spins opposed in none of the Np–Np pairs at 6.48 Å, all at 6.77 Å and all at 8.33 Å", "energy_meV_per_magnetic_atom": 0.9}, {"order": "spins opposed in all of the Np–Np pairs at 6.48 Å, all at 6.77 Å and none at 8.33 Å", "energy_meV_per_magnetic_atom": 1.4}]}, "structure": {"cell": {"a": 6.481, "b": 6.773, "c": 10.567, "alpha": 127.98, "beta": 85.93, "gamma": 102.43}, "sites": [["K", "1a", 0, 0, 0], ["Ag", "2i", 0.4452, 0.2913, 0.802], ["Np", "1b", 0, 0, 0.5], ["Cl", "2i", 0.1019, 0.615, 0.2243], ["Cl", "2i", 0.1266, 0.8539, 0.6549], ["Cl", "2i", 0.3832, 0.2791, 0.5596], ["Cl", "2i", 0.5082, 0.2218, -0.0022]], "relaxed_in": "r²SCAN+U (U = 1 eV on Np)", "starting_structure": "a calculated one from the Alexandria database"}, "ground_state": {"method": "r²SCAN+U", "program": "dft", "energy_above_hull_meV_per_atom": 38}, "notes_on_the_results": {"notes": ["By their coarse meshes of k-points, the list's energies can be several meV off.", "The crystal's relaxation moved far from the starting structure.", "Spins are parallel out to 6.48 Å, and opposed in all of the Np–Np pairs at 6.77 Å and in all at 8.31 Å. The spins form alternating (0 1 −1) layers, 6.6 Å apart. With its spins parallel, the net moment is 2.79 μB per formula unit, which counts the spin outside the spheres too.", "This is the lowest state found from 28 collinear starts. The list's distances and energies, per Np, are from rougher runs with fewer k-points, on one structure close to the final one. With the two compared states relaxed and with the full k-points, this state lies 16.9 meV per Np below parallel spins. The order that is lowest in the list ends 10.4 meV per Np above this one.", "The electrons with a U may settle in several states, and this is the lowest that a search found in this cell."]}}